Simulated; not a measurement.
{"title": "Diffusion of Rh through NiSi₂, by Si vacancies", "series": ["Guests in NiSi₂, on the Si site", "Rh in silicides, on a non-metal's site"], "method": "Plane-wave PAW DFT in our DFT code, in a neutral periodic cell of the ideal crystal, of fixed size, at 0 K, with no zero-point energy or spin–orbit coupling. The learned potential PET-MAD-S 1.6 proposed starting structures, and gives none of the values. r²SCAN relaxed them with quicker settings: a 2×2×2 k-mesh, a smearing of 0.2 eV, coarser grids, larger cores for a host's late metals, and plane waves that fade out around 390 eV. r²SCAN's energies are single points at those structures, on a 5×5×5 mesh (interpolated from a coarser one) with that cutoff at 510 eV and a search for lower electronic and magnetic states, and are extrapolated from a smearing of 0.1 eV to none. PBEsol, RPBE and optB86b-vdW gave single points on the coarse mesh, with spin only where r²SCAN has moments and with those structures stretched to each one's own lattice, and take r²SCAN's correction for the mesh.", "search": "The potential found 22 forms and tried 104 paths between them. r²SCAN then made 18 relaxations, screened the saddles that could matter by single points, and made 5 climbing-image elastic bands, from bent starts. No saddle's vibrations were calculated. The search allows one vacancy, within 4.9 Å of the guest, and at most one host atom on a wrong site, so it leaves out clusters of vacancies. This is diffusion through the perfect lattice, while in a real film grain boundaries are often much faster.", "definitions": "The migration barrier is the highest saddle of the lowest path found on which the guest can travel without end, over the defect's lowest form. The pair has to travel as a whole, so the vacancy must also get round the guest, or leave it and come back. A binding energy is positive where the two attract. The activation energies are the highest saddle over the lone guest on its site, with and without the cost of making the vacancy, and hold at low temperature while few guests are paired. But where a vacancy costs less than the binding energy, most guests on these sites are paired in equilibrium, so the one with equilibrium vacancies counts from the pair, and equals the migration barrier. Clusters aren't allowed for. A guest that prefers another sort of site has to pay that difference too. A removed host atom goes to a reservoir at either of two limits. Each is where the host meets that pure element (face-centred cubic Ni; diamond-cubic Si) or, if that comes first, where the other element's vacancies cost nothing. Each method has its own limits, which are named as in r²SCAN. These are outer bounds, which ignore antisites, the host's other compounds and any that the guest would form. A relaxation volume is by how much the defect would swell a free crystal, and directions are on the conventional cell's three axes.", "known_errors": "Against measurements, the main method's activation energies with equilibrium vacancies, taken at a pure element's chemical potential or midway between the two and not at these records' narrower limits, were 51% off on average (2.25 eV, and at worst 101% too high, for Mo in MoSi₂) for 10 cases in TiC, ZrC, NbC, NiAl, MoSi₂, TiSi₂, CoSi₂ and TiN, and 9 were too high. That misses our mark for the values. The other functionals erred alike. The cell's size and the search's limits explain a part. The rest, which wasn't tested, is probably that real samples are off stoichiometry, and diffuse by clusters of defects or along boundaries. So diffusion in a real film may be many decades faster. The barrier wasn't checked apart from the other terms. In tests, a final mesh 1.6 times as dense moved 9 barriers by 0.01 eV on average (0.4% of their size, and 0.03 eV at most), and 21 vacancies' formation energies by 0.03 eV on average (1.4% of their size, and 0.13 eV at most). Cells of twice the size moved 14 barriers by 0.09 eV on average (3.0% of their size, and 0.39 eV at most), and 12 vacancies' formation energies by 0.07 eV on average (2.3% of their size, and 0.29 eV at most). VASP in our DFT code's place moved 7 barriers by 0.01 eV on average (0.3% of their size, and 0.02 eV at most), and 4 vacancies' formation energies by 0.01 eV on average (0.3% of their size, and 0.02 eV at most). The search can miss a lower path or form. Of 53 routes that a test searched again, twice as hard and with other potentials, 4 ended with a saddle or a resting form over 0.1 eV lower, and 2 with one that much higher, by up to 23% of the barrier. Binding energies are less sure in proportion. The denser mesh moved 7 of them by 0.03 eV on average (9% of their size, and 0.06 eV at most), and the larger cells moved 10 by 0.04 eV (10%, and 0.14 eV at most).", "doubts": ["Some of these results are doubtful; see the notes after them."], "host": {"name": "NiSi₂", "structure": "fluorite", "space_group": "Fm-3m (225)", "r²SCAN lattice constants, Å": [5.386, 5.386, 5.386], "r²SCAN bulk modulus, GPa": 161, "supercell": "192 sites, at least 15.23 Å from their images", "formation energy, eV per atom": {"r²SCAN": -0.35, "PBEsol": -0.45, "RPBE": -0.31, "optB86b-vdW": -0.33}, "r²SCAN mean Bader charges, e": {"Ni": -0.97, "Si": 0.49}, "r²SCAN chemical potentials, in eV from the pure elements'": {"Ni-rich (where Si vacancies cost nothing)": {"Ni": -0.71, "Si": -0.17}, "Si-rich": {"Ni": -1.05, "Si": 0.0}}}, "values": {"migration barrier, eV": {"r²SCAN": 1.66, "PBEsol": 1.56, "RPBE": 1.26, "optB86b-vdW": 1.4}, "vacancy's formation energy, eV": {"against pure Si": {"r²SCAN": 0.17, "PBEsol": 0.71, "RPBE": 0.59, "optB86b-vdW": 0.56}, "Ni-rich (where Si vacancies cost nothing)": {"r²SCAN": 0.0, "PBEsol": 0.03, "RPBE": 0.12, "optB86b-vdW": 0.07}, "Si-rich": {"r²SCAN": 0.17, "PBEsol": 0.71, "RPBE": 0.59, "optB86b-vdW": 0.56}}, "activation energy with equilibrium vacancies, eV": {"Ni-rich (where Si vacancies cost nothing)": {"r²SCAN": 1.95, "PBEsol": 1.93, "RPBE": 1.64, "optB86b-vdW": 1.79}, "Si-rich": {"r²SCAN": 2.12, "PBEsol": 2.61, "RPBE": 2.11, "optB86b-vdW": 2.28}}, "binding energy of the lowest pair, eV": {"r²SCAN": -0.29, "PBEsol": -0.34, "RPBE": -0.27, "optB86b-vdW": -0.31}, "activation energy at a fixed concentration of vacancies, eV": {"r²SCAN": 1.95, "PBEsol": 1.9, "RPBE": 1.53, "optB86b-vdW": 1.72}, "r²SCAN binding energy of a pair 4.66 Å apart, eV": -0.29, "the path's highest hop that moves the guest": {"in which": "the guest moves 2.16 Å", "its top over the lowest pair, eV": {"r²SCAN": 0.83, "PBEsol": 0.53, "RPBE": 0.28, "optB86b-vdW": 0.39}}, "directions": "That barrier is for travel in all three dimensions.", "agreement": "r²SCAN, PBEsol, RPBE and optB86b-vdW put the migration barrier from 1.26 to 1.66 eV, a spread of 24% of r²SCAN's value."}, "rates": {"about": "Each is log₁₀ of a rate in s⁻¹, as ν exp(−E/kT) with that functional's energy. ν is 5.9 THz, the frequency in a sine-shaped well of the limiting hop's r²SCAN height, length and mass. That leaves out the entropy and the number of equivalent hops, which can add two or more decades, and an error of 0.1 eV is 0.75 decades at 400 °C.", "one pair's passages over the highest saddle": {"100 °C": {"r²SCAN": -9.7, "PBEsol": -8.4, "RPBE": -4.2, "optB86b-vdW": -6.2}, "400 °C": {"r²SCAN": 0.3, "PBEsol": 1.1, "RPBE": 3.4, "optB86b-vdW": 2.3}, "800 °C": {"r²SCAN": 5.0, "PBEsol": 5.4, "RPBE": 6.9, "optB86b-vdW": 6.2}}}, "the lowest form, in r²SCAN": {"form": "The guest is on a site of Si, 0.0 Å from its centre. Empty site: Si (4.7 Å from the guest).", "guest's nearest atoms' distances, Å": {"Si": [2.52, 2.52, 2.52, 2.53, 2.53, 2.54], "Ni": [2.57, 2.57, 2.57, 2.58]}, "guest's Bader charge, e": -0.63, "guest's Bader volume, Å³": 16.9, "guest's moment, μB": 0.0, "relaxation volume, Å³": -11.7, "atoms around the guest (x y z from it, Å)": "Si -2.52 0.01 0.00; Si 0.01 -2.52 0.01; Si 0.01 0.01 -2.52; Si 0.02 0.02 2.53; Si 0.02 2.53 0.02; Si 2.54 0.02 0.02; Ni -1.48 1.49 1.49; Ni 1.49 -1.48 1.49; Ni 1.49 1.49 -1.48; Ni -1.48 -1.49 -1.49"}, "the highest saddle, in r²SCAN": {"on a hop in which": "an atom of Si moves 2.7 Å", "that atom's nearest atoms' distances, Å": {"Ni": [2.21, 2.61, 2.86], "Rh": [2.25], "Si": [2.53, 2.57]}, "guest's nearest atoms' distances, Å": {"Si": [2.25, 2.29, 2.3, 2.3, 2.34, 2.43], "Ni": [2.63]}, "guest's Bader charge, e": -1.81, "guest's Bader volume, Å³": 20.9, "guest's moment, μB": 0.0, "relaxation volume, Å³": -5.0, "atoms around the guest (x y z from it, Å)": "Si 2.02 -0.29 -0.95; Si -1.20 -1.39 1.38; Si -1.12 -1.37 -1.46; Si -1.13 1.48 1.36; Si -1.11 1.46 -1.45; Si 1.62 -1.19 1.38; Ni 1.79 1.35 1.37; Ni -2.50 0.04 2.69"}, "path": {"about": "Energies here are r²SCAN's with the quicker settings, over form A, which is the lowest with the final ones. These hops can be repeated without end, and each round advances the guest by 3.81 Å along [0 1 -1] on average.", "forms": {"A": {"energy, eV": 0.0, "form": "The guest is on a site of Si, 0.0 Å from its centre. Empty site: Si (4.7 Å from the guest)."}, "B": {"energy, eV": 0.24, "form": "The guest is on a site of Si, 0.01 Å from its centre. Empty site: Si (3.8 Å from the guest)."}, "C": {"energy, eV": 0.45, "form": "The guest is on a site of Si, 0.16 Å from its centre. Empty or shared site: Ni (2.2 Å from the guest). An atom of Ni (3.5 Å from the guest) stands on a site of Si."}, "D": {"energy, eV": 0.19, "form": "The guest is on a site of Ni, 0.11 Å from its centre. Empty or shared site: Si (2.3 Å from the guest). An atom of Ni (2.6 Å from the guest) stands on a site of Si."}, "E": {"energy, eV": 0.67, "form": "The guest is on a site of Ni, 0.05 Å from its centre. Empty or shared site: Si (2.3 Å from the guest). An atom of Ni (2.7 Å from the guest) stands on a site of Si."}}, "hops": [{"from": "A", "to": "B", "in which": "an atom of Si moves 2.49 Å", "top, eV": 1.4}, {"from": "B", "to": "C", "in which": "an atom of Ni moves 2.15 Å", "top, eV": 0.95}, {"from": "C", "to": "D", "in which": "the guest moves 2.16 Å", "top, eV": 0.9}, {"from": "D", "to": "E", "in which": "an atom of Si moves 2.7 Å", "top, eV": 1.68}, {"from": "E", "to": "D", "in which": "an atom of Si moves 2.7 Å", "top, eV": 1.68}, {"from": "D", "to": "C", "in which": "the guest moves 2.16 Å", "top, eV": 0.9}, {"from": "C", "to": "B", "in which": "an atom of Ni moves 2.15 Å", "top, eV": 0.95}, {"from": "B", "to": "A", "in which": "an atom of Si moves 2.49 Å", "top, eV": 1.4}]}, "notes_on_the_results": {"doubts": ["With the quicker settings r²SCAN also found a structure 0.18 eV under the lowest pair, in which the defect has come apart or disordered the host. It isn't counted.", "In r²SCAN the guest and a vacancy on the Si sites still repel by 0.29 eV when 4.66 Å apart. If that comes from the cell's size, that site's solution, binding and activation energies are off by up to as much.", "A host atom's hop limits the path, and atoms can take wrong sites well under its top. Cycles with two host atoms on wrong sites weren't tried, so the barrier is an upper bound."]}, "run_times": ["r²SCAN relaxation of the perfect supercell, in our DFT code (192 atoms): 103 s on 16 vCPUs (AMD EPYC).", "r²SCAN single points at the full cutoff, on the fine mesh with a search for lower electronic states, and on the coarse mesh, in our DFT code, 8 runs (191 to 192 atoms): 68 to 80 s each on one H100.", "single points in PBEsol, RPBE, optB86b-vdW, in our DFT code, 4 runs (191 to 192 atoms): 13 to 48 s each on one H100.", "relaxations of a reference crystal or molecule in each functional, in our DFT code, 8 runs (1 to 8 atoms): 6 to 19 s each on 8 vCPUs (AMD EPYC).", "a search for forms and paths with the learned potential PET-MAD-S 1.6, which only proposes structures (191 atoms): 2,621 s on 16 vCPUs (AMD EPYC).", "a stretch of the search for the lowest path, which is many r²SCAN relaxations and elastic bands, in our DFT code (191 atoms): 234 s on one H100.", "a search for single sites' forms with the learned potential PET-MAD-S 1.6, which only proposes structures, 2 runs (191 to 192 atoms): 184 to 417 s each on 8 vCPUs (AMD EPYC).", "r²SCAN relaxations of one site, in our DFT code, 2 runs (191 to 192 atoms): 251 to 663 s each on 8 vCPUs (AMD EPYC, Intel Xeon Platinum 8488C)."]}